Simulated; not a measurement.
{"formula": "CaB5O8(OH)·H2O", "space_group": "P2_1/c", "property": "point defect", "of": {"defect": "Cl on O's site", "site": ["O", "4e", 0.4733, 0.5855, 0.7393]}, "method": {"name": "r²SCAN+rVV10 supercell at one k-point, searched from several starting structures in PBEsol, relaxed in VASP, given its energies by single points in our DFT code, corrected for its size, and set against HSE06's band edges", "program": "VASP 6.6.1 for the supercells' structures, with our DFT code for their energies, our DFT code for the band edges and the permittivity, and pydefect 0.10.1 for the correction", "known_error": "Twenty donors' levels were 0.15 eV from measured ones on average, but the seven deeper than 0.1 eV were 0.4 off and the worst 1.4; formation energies were 0.5 eV off for Schottky and Frenkel pairs, nearly all in halides, and a like calculation of neutral oxygen vacancies was 0.8 eV off. All those tests but the oxygen vacancies' had VASP's energies for the supercells, and not our DFT code's. The cells weren't relaxed again in our DFT code, which would usually change the energies only slightly."}, "notes": ["The remaining notes are on the crystal's structure and ground state.", "The gap in r²SCAN+rVV10 is typically 20 to 30% too narrow, by our tests."], "caution": "Some of these results are doubtful; see the notes after them.", "values": {"host_band_gap_eV": 7.33, "stable_charges": [1, -1], "transition_levels": [{"charges": "+1/-1", "above_valence_band_eV": 4.56, "below_conduction_band_eV": 2.77}], "formation_energy_with_fermi_level_at_valence_band_top_eV": {"+1": -1.24, "-1": 7.88}, "formation_energy_with_fermi_level_in_mid_gap_eV": 2.42, "growth_for_these_energies": {"favours_the_defect": "most", "chemical_potentials_from_elements_at_0_K_eV": {"Cl": -1.23, "O": -1.85}, "in_equilibrium_with": ["the phases into which the crystal would decompose, in its place", "H₂ gas at 1000 K and 1 bar", "solid CaB₄O₇ from the Materials Project", "solid CaB₃O₄(OH)₃ from the Materials Project", "solid Ca₂B₁₀O₁₆[B(OH)₃](OH)₂·H₂O", "solid Ca₂B₅O₉Cl·H₂O from the Materials Project"]}}, "structure": {"cell": {"a": 6.511, "b": 19.355, "c": 6.513, "beta": 119.4}, "sites": [["Ca", "4e", 0.1813, 0.1933, 0.0414], ["H", "4e", 0.1213, 0.0391, -0.0542], ["H", "4e", 0.1764, 0.5426, 0.093], ["H", "4e", 0.374, 0.0519, 0.1571], ["B", "4e", 0.0872, 0.155, 0.551], ["B", "4e", 0.2222, 0.6841, 0.3487], ["B", "4e", 0.3229, 0.6716, 0.0417], ["B", "4e", 0.3239, 0.0491, 0.6478], ["B", "4e", 0.4866, 0.6599, 0.7685], ["O", "4e", 0.0099, 0.1912, 0.3204], ["O", "4e", 0.0921, 0.6659, 0.8764], ["O", "4e", 0.1082, 0.0813, 0.5249], ["O", "4e", 0.2149, 0.0718, 0.0677], ["O", "4e", 0.2724, 0.6905, 0.5745], ["O", "4e", 0.3, 0.1884, 0.7257], ["O", "4e", 0.3337, 0.5217, 0.1632], ["O", "4e", 0.3902, 0.6721, 0.282], ["O", "4e", 0.4733, 0.5855, 0.7393], ["O", "4e", 0.5023, 0.6781, 0.9968]], "relaxed_in": "r²SCAN+rVV10", "starting_structure": "a measured one from the Crystallography Open Database"}, "ground_state": {"method": "r²SCAN+rVV10", "program": "our DFT code", "energy_above_hull_meV_per_atom": 8, "magnetic_order": "none"}, "notes_on_the_results": {"notes": ["Charges from +1 to −1 were calculated, in a supercell of 228 atoms whose images lie 11.2 Å apart. There, at one mean-value k-point, away from Γ, VASP relaxed 14 defect structures with PBEsol, and then, with r²SCAN+rVV10, the best at each charge that the defect held. A relaxation stops, often at its first step in the second functional, once it is predicted to gain under 4 meV more in the first or 8 meV in the second, and that gain is counted. One that runs out of steps may have up to 50 meV left. The size correction (after Kumagai and Oba) uses a static permittivity of 6.0 to 8.0 by axis. Of the two sites on which it settled, it is on the one that is lowest at a charge of +1, by 1.91 eV in PBEsol. Its other charges were started only there, and on another site its levels may differ. Of the ten sites that O has, only three were calculated.", "Aligned by the mean electrostatic potential, HSE06's valence-band top lies 0.82 eV below r²SCAN+rVV10's, and its conduction-band bottom 0.46 eV above r²SCAN+rVV10's, whose gap is 6.04 eV with the supercell's settings. Unless it is said below, a deep level stays put while those edges move, so its depth changes by that edge's shift.", "The formation energies and levels are from single points in our DFT code with r²SCAN+rVV10, at the same k-point, on the structures that VASP relaxed: the perfect cell's and the defect's at charges of +1, 0 and −1. The elements' energies are our DFT code's too, as the chemical potentials are. The structures, the spins and the orbitals that decide which states count are VASP's. So are r²SCAN's own gap and band edges above.", "The level (+1/−1) takes more than one electron at once (negative U), and there the charge 0 lies 1.16 eV higher.", "At a charge of +1, it has 1 B at 1.82 Å, where O had 2 B at 1.35 to 1.45 Å (of which 1 B is now 2.54 Å away), and lies 0.7 Å off the site, and 2 H atoms have moved 1.6 to 1.7 Å off their sites. At a charge of −1, it has 1 B at 2.03 Å, where O had 2 B at 1.35 to 1.45 Å (of which 1 B is now 2.60 Å away), and lies 0.9 Å off the site, and one H atom has moved 1.8 Å towards the defect's site.", "These energies put the crystal 8 meV per atom above its competing phases of other formulas, which is within the functional's error, so it is taken as level with them, which narrows the chemical potentials' range or fixes them.", "It didn't settle on every site, so a lower one may have been missed.", "With the Fermi level at the valence-band top, the formation energy is 4.48 eV at a charge of 0. By these runs that charge is never stable.", "Cl₂, H₂ and O₂ are taken as no richer than at 1000 K and 1 bar, and all else is at 0 K. With the Fermi level less than 1.24 eV above the valence-band top its energy is below zero, so it would form until it had pushed the Fermi level back. The supercell's shape and volume were held, and the strain around this Cl reaches its images, so the formation energies may be too high or too low.", "Only the nearest neighbours are listed, so longer bonds may be left out. HSE06 often makes so wide a gap too narrow, by a few tenths of an eV or, in the widest, by over 2 eV, so levels may lie further from one edge or both than is given, and one just inside the true gap may be missed. The edges' error also passes into the formation energies of charged states, and of those with a shallow or localised carrier."]}, "run_times": {"this_property": ["Our DFT code, r²SCAN single point, 2 runs (76 atoms): 13 s (12 k-points) and 36 s (72 k-points) on 16 vCPUs (AMD EPYC).", "Our DFT code, r²SCAN single point with band energies, 4 runs (76 atoms): from 15 s (12 k-points, bands at 10 k-points) to 41 s (12 k-points, bands at 54 k-points) on 16 vCPUs (AMD EPYC), summing to 97 s.", "Our DFT code, HSE06 single point with band energies (76 atoms, 9 k-points, bands at 1 k-point): 2.4 min on 32 vCPUs (AMD EPYC).", "Our DFT code, r²SCAN DFPT Γ-point phonons, permittivity and Born charges with their ground state (76 atoms, 12 k-points, further k-points of its own for the field's response): 4.3 min on 16 vCPUs (AMD EPYC).", "pydefect, finite-size charge corrections, 16 runs: 2 to 4 s each on 4 vCPUs, summing to 45 s.", "Our DFT code, r²SCAN+rVV10 single point, 4 runs (228 atoms, 1 k-point): from 81 s (charged cell) to 3.1 min (spin-polarised) on 4 vCPUs (Intel Xeon), summing to 9.5 min.", "Our DFT code, r²SCAN+rVV10 single point with band energies (76 atoms, 30 k-points, bands at 4 k-points): 82 s on 4 vCPUs (Intel Xeon).", "Its runs, timed or not, include those on the perfect crystal, and any on an element, but not those behind its hull of competing phases."]}}